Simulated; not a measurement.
{"formula": "Ni12AlSn3", "space_group": "P4/mmm", "property": "magnetic ground state among collinear orders", "method": {"name": "r²SCAN", "program": "dft", "known_error": "On metals of V to Ni other than oxides and halides in our tests, it told rightly whether a magnet has a net moment or is an antiferromagnet in 82 of 96, made strong magnets' net moments 14% too large on average, and gave moments to 13 of 22 that have no magnetic order. Its competing phases and elements may have used any of our builds. Put on one zero, their energies agreed within 0.13 meV per atom in nine of ten, but about one magnetic run in fifty ended in another state."}, "notes": ["The moments are spins alone, and a site's is that within a sphere whose radius is about 0.4 of its atom's shortest bond.", "A label such as Ni1 counts that element's sites, in the structure's order.", "The values with spin–orbit coupling rest on a further run, with no atom moved and the spins started along c. All the others leave it out.", "Moments that are too large can reverse the polarisation's sign, as they do in iron.", "In our tests r²SCAN made most magnetic metals' net moments too large, a few by over half. A weak moment can be several times too large, and even a large one may not be real."], "caution": "Some of these results are doubtful; see the notes after them.", "values": {"magnetic_order": "ferromagnetic", "kind_of_order_is_decided_in_this_method": false, "net_moment_μB_per_formula_unit": 1.35, "magnetisation_T": 0.081, "site_moments_μB": {"Ni1": 0.49, "Ni3": 0.05, "Ni4": 0.27}, "spin_polarisation_at_fermi_level_percent": -51, "with_spin_orbit": {"sizes_of_spin_moments_μB": {"Ni": {"from": 0.02, "to": 0.49}}, "net_spin_moment_μB_per_formula_unit": 1.11}, "without_it_on_the_same_k_points": {"sizes_of_spin_moments_μB": {"Ni": {"from": 0.02, "to": 0.49}}, "net_spin_moment_μB_per_formula_unit": 1.1}, "list_of_orders": [{"order": "parallel spins", "energy_meV_per_magnetic_atom": 0}, {"order": "spins opposed in none of the Ni1–Ni1 pairs at 3.66 Å and all of the Ni4–Ni4 pairs at 11.19 Å", "energy_meV_per_magnetic_atom": 0.4}, {"order": "spins opposed in half of the Ni1–Ni1 pairs at 3.66 Å and none of the Ni4–Ni4 pairs at 11.19 Å (0.2 μB on only 1/5 of the Ni)", "energy_meV_per_magnetic_atom": 15.4}]}, "structure": {"cell": {"a": 3.659, "c": 14.531}, "sites": [["Ni", "1a", 0, 0, 0], ["Ni", "1b", 0, 0, 0.5], ["Ni", "2g", 0, 0, 0.2447], ["Ni", "4i", 0, 0.5, 0.115], ["Ni", "4i", 0, 0.5, 0.372], ["Al", "1c", 0.5, 0.5, 0], ["Sn", "1d", 0.5, 0.5, 0.5], ["Sn", "2h", 0.5, 0.5, 0.2438]], "relaxed_in": "r²SCAN", "starting_structure": "a calculated one from the Alexandria database"}, "ground_state": {"method": "r²SCAN", "program": "dft", "energy_above_hull_meV_per_atom": 10}, "notes_on_the_results": {"notes": ["By their coarse meshes of k-points, the list's energies can be several meV off.", "The polarisation is averaged over about 0.1 eV, and is negative since it favours the minority spin.", "The magnetic order is undecided, since the lowest states are too close to rank with confidence. One of them has opposed spins and no net moment, and the values are for another. DFT often gives a metal weak moments that the real one lacks, so this one's may not be real.", "This is the lowest state found from 15 collinear starts. The list's distances and energies, per magnetic atom, are from rougher runs with fewer k-points, on the structure relaxed from parallel spins. With the full k-points, and relaxed only where that promised a gain, the best other state lies 0.2 meV per magnetic atom higher. The list leaves out the state without moments, which lies at +16.6. The atoms that count as magnetic here are 5/12 of the Ni."]}}